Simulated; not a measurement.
{"formula": "YbAl2Ge2", "space_group": "P-3m1", "property": "orbital make-up of the electronic states", "method": {"name": "r²SCAN, with Löwdin's projections of the states", "program": "our DFT code", "known_error": "In our tests on 61 crystals, our DFT code and VASP agreed within 0.05 eV on a centre and 1 point on a share nine times in ten, but another choice of orbitals often changes a share by 10 to 60% of itself, and typically moves a centre by 0.1 eV, or by 0.3 for an early metal's d and 0.7 for a metal's p."}, "notes": ["Our DFT code projects the states on free atoms' orbitals, made orthogonal by Löwdin's method, and our own script averages over energy, so counts and shares are approximate.", "A shell's centre is the mean energy of the middle 80% of its filled states, over all its element's atoms, and its marks are the means around their 10% and 90% points. Its count includes its share of the bonds, so a formally empty shell has one too.", "Energies are from the Fermi level, and states are counted down to −12 eV, or −17 for Yb 5d, Al 3p, Ge 4s and Ge 4p. A shell may have gaps between its marks, so its centre is a mean and needn't be a level. Weight in a distant band can pull a mark far out, and the centre too.", "Densities of states are of both spins, and are converged to about 5%, except beside narrow peaks and in dips. Those at the Fermi level are averaged over about 0.1 eV, so beside a steep edge they take in its tail.", "The rest of the states lies in shells that aren't named, such as most elements' outer s, or in no orbital, as between the atoms. Most metals' empty p shells aren't projected on, so their neighbours' counts and shares take in part of that weight.", "The d shell of Yb is wide enough to take in part of the neighbours' states, so its weight in the filled states and at the Fermi level can be too high.", "These states are calculated without spin–orbit coupling, which would split Yb 4f.", "The remaining notes are on the crystal's structure and ground state.", "r²SCAN binds trivalent Yb too weakly, by about 0.6 eV for each Yb atom beyond its usual error, and divalent YbCl₂ by 0.4, in our tests against measurement. It also puts Yb's filled 4f levels too high, which narrows the gap of a compound of divalent Yb or closes it."], "structure": {"cell": {"a": 4.179, "c": 6.878}, "sites": [["Yb", "1a", 0, 0, 0], ["Al", "2d", "1/3", "2/3", 0.3661], ["Ge", "2d", "1/3", "2/3", 0.7446]], "relaxed_in": "r²SCAN", "starting_structure": "a measured one from the Crystallography Open Database"}, "values": {"filled_shells": {"Yb 5d": {"electrons_per_atom": 1.8, "centre_eV": -4.2, "lower_mark_eV": -10.0, "upper_mark_eV": -1.0}, "Yb 4f": {"electrons_per_atom": 13.8, "centre_eV": -0.27, "lower_mark_eV": -0.3, "upper_mark_eV": -0.2}, "Al 3p": {"electrons_per_atom": 1.8, "centre_eV": -4.83, "lower_mark_eV": -10.1, "upper_mark_eV": -1.7}, "Ge 4s": {"electrons_per_atom": 1.2, "centre_eV": -9.2, "lower_mark_eV": -11.1, "upper_mark_eV": -4.5}, "Ge 4p": {"electrons_per_atom": 3.2, "centre_eV": -3.24, "lower_mark_eV": -6.0, "upper_mark_eV": -1.4}}, "states_at_the_fermi_level_per_eV_per_atom": 0.36, "mean_states_per_eV_per_atom_in_ranges_from_the_fermi_level": {"−1.5 to 0 eV": 2.0, "−0.3 to 0 eV": null, "0 to 0.3 eV": 0.19, "0 to 1.5 eV": 0.28}, "shares_at_the_fermi_level_percent": {"Yb 4f": 64, "Ge 4p": 13, "Yb 5d": 9, "Al 3p": 6, "Ge 4s": 1, "the rest": 6}, "states_at_the_fermi_level_per_eV_per_atom_of_its_element": {"Yb 5d": 0.16, "Yb 4f": 1.14, "Al 3p": 0.055, "Ge 4s": 0.013, "Ge 4p": 0.12}}, "ground_state": {"method": "r²SCAN", "program": "our DFT code", "energy_above_hull_meV_per_atom": 0, "magnetic_order": "none"}, "notes_on_the_results": {"notes": ["No mean is given from −0.3 to 0 eV, since so many states lie near the range's far end that the table's steps of 0.05 eV, with a slight error in the Fermi level, could change it by over a tenth.", "Within 1.5 eV of the Fermi level the density of states, per eV and atom and averaged over about 0.1 eV, is highest (12.74) at −0.30 eV. It stays above half of that from −0.38 to −0.18 eV. Within 1.5 eV of the Fermi level it is lowest (0.022) at −0.60 eV."]}, "run_times": {"this_property": ["Our DFT code, r²SCAN single point with density of states (5 atoms, 500 k-points, 3,240-point k-mesh for the density of states): 17 s on 4 vCPUs (AMD EPYC)."]}}